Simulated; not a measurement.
{"film": "amorphous In–Ga–Zn oxide (In:Ga:Zn = 1:3:2)", "defect": "one F in place of an O", "series": "F atoms in place of O in amorphous In–Ga–Zn oxide (In:Ga:Zn = 1:3:2), from site to site", "method": "Plane-wave PAW DFT in our DFT code, at the one k-point (¼, ¼, ¼) and at the film's own fixed lattice. r²SCAN found the structures, with the middle of a smooth cutoff at 330 eV in the searches and then at 540 eV. HSE06, DD-PBE0 and HISS are single points at those structures, at 510 eV. DD-PBE0 has 1/ε∞ = 0.294 of exact exchange, by the film's calculated ε∞, and HISS is a double range-separated hybrid. An even number of electrons was relaxed without spin, and then tested for a lower magnetic state in r²SCAN, but not in the hybrids. \"HSE06, relaxed\" is no single point, but has each structure converged again in HSE06. At each charge DFT relaxed starting structures about the site. Where a first round of those gave a form of the wanted sort, with an even number of electrons, a learned potential proposed more. The lowest form of that sort was taken, which needn't be the lowest in the cell. Where hops were searched, it then settled, step by step, into any lower minimum that it reaches with its charge kept, either over less than 0.2 eV or, if that minimum is no hop away, by a way no higher than its lowest hop. The film wasn't annealed about it. At +1 it's the ion F⁻ at the chosen O's site, or within 2.5 Å of it. At −1, r²SCAN searched for a form that traps two further electrons on metals, of which one lies within 4.2 Å of that site or of the ion. Where there is none, or the level (+1/−1) lies over the conduction edge, it's a shallow donor as far as this search shows, and any such trap is at most metastable. Its starts had the ion at or beside its site, so that form and level are for an ion that has had no time to diffuse away. Parting into a neutral vacancy and a distant ion is often lower, and is estimated apart, where both were calculated. That adds the vacancy's formation energy to that of the added ion that is its cell's lowest in r²SCAN, with no interaction or barrier. Charge 0 wasn't searched, since all three traps of one electron that we tested gave it to the band in a larger cell. A formation energy has the Fermi level at the same method's conduction edge, counts F from ½F₂ and O from ½O₂ at rest, and has Kumagai and Oba's correction for a charge's images. A level (q/q′) is the Fermi level at which those charges' lowest forms tie. Unless they say otherwise, levels are counted from the same method's conduction edge in the perfect cell, with its atoms at rest, so a positive one is in the band. The valence edge is that cell's highest filled level, and a level under it means that the holes would rather be in the band. Two charges' forms may lie at different places, and what is calculated from both then includes the energy of that move. The edges are from a 2×2×2 mesh through Γ. Electrons that spread over more than a quarter of the atoms are the band's, and give no value. Atoms' charges and spins, lengths and harmonic wavenumbers are r²SCAN's, the last with all but the defect's own atoms held. A free energy adds the ideal gases, those atoms' modes and an O₂'s spin states, less the chosen O's three modes for each O of the film that those atoms include or replace, and no other change in the film's vibrations or edges. To see whether the glass itself had relaxed, each of r²SCAN's forms was undone and relaxed, which can miss a gain. A form one hop away wasn't, and may include one. It's the end of a hop that was recorded, and others may end lower. In, Ga and Zn count as bonded to O, F or N within 2.65, 2.35 and 2.5 Å, and to Cl within 0.35 more. Two anions are bonded within 2.1 Å, or 2.3 with Cl. A metal's count of O leaves out an added O₂. Its bond to O is broken or made if it passes that length by 0.15 Å on both sides. Coordinates are in Å from the middle of the defect's anions, or from the O that has most of a lone hole, as are a form's distances to the chosen site and to other forms. The film's change leaves out any atom that is added or taken out, with its bonds.", "film's_making": "The film is modelled by 8 cubic, periodic and stoichiometric cells of 168 atoms, with no surface and no hydrogen of their own. A learned potential cooled each from a melt, at 10 K/ps from 1,900 to 700 K, at no pressure. r²SCAN relaxed the cells to zero pressure, though a cube keeps a shear stress of about 1 GPa, and aged them: it put a vacancy (neutral, and +2) or a proton at each O, or a hydride beside each metal atom, relaxed, undid that and relaxed again, and kept any form that was over 0.04 eV lower with no O–O or metal–metal bond. A wider search can still find lower ones. A sputtered or ALD film isn't made so, and its structure may differ.", "known_errors": "At 30 sites of ten such defects in three compositions, r²SCAN's search was repeated with up to twice the starts and other random shakes. Of their 55 forms, 51 kept their energy within 0.05 eV. The other four differed by 0.3 to 0.5 eV (20 to 35% of r²SCAN's mean gap), two each way, so a search can miss a lower form. The two that fell were among the five traps beside F or Cl, so the level (+1/−1) may well be too high, there by 0.15 eV. In cells four times as large, relaxed again in r²SCAN at the lower cutoff and with no new search, 55 formation energies moved by 0.13 eV, and 39 levels by 0.12 (root mean squares; both about 9% of that gap). Those of charged added O, of two holes and of two trapped electrons moved by up to 0.5. At the same structures, 16 r²SCAN levels differed in VASP by 0.04 eV, and 47 formation energies by 0.08 (root mean squares; 3 and 6% of that gap). From each method's conduction edge, 27 two-electron levels of added O, and of N, F or Cl in an O's place, lay on average 0.60 eV higher in r²SCAN than in the RPA with G₀W₀'s edge, and 0.42 higher in HSE06 (20 and 14% of G₀W₀'s gap). DD-PBE0's and HISS's differed from the RPA's by 2 and 4% of it (root mean squares).", "lab_check": "No energy or level of this defect in an amorphous film was compared with a measurement, so those and their trends with composition are unchecked. In crystals, the enthalpies of making ZnF₂ and GaF₃ from their metals' oxides and F₂, with O₂ given off, were compared with measured ones, at 298 K and with r²SCAN's harmonic modes. HSE06's were 2.5% off (0.05 eV for each F; a root mean square), within our bar of 0.2 eV, r²SCAN's and DD-PBE0's 3%, and HISS's 6%. In crystalline In₂O₃ and ZnO, r²SCAN's search found no form that traps further electrons. That agrees with measured films of In₂O₃ and (Mg,Zn)O, in which F is a shallow donor, though most of their F gives no carrier. HSE06's gap of amorphous InGaZnO₄ is 21% under measured ones, and DD-PBE0's and HISS's are 8 to 9% over.", "cell": {"atoms": "In12 Ga36 Zn24 O96", "side_Å": 12.81, "film's_density_g/cm³": 5.48}, "site": "cell 2, site 85 (GaZn3), an O that was chosen at random, apart from its cell's others", "that_O_in_the_perfect_film": {"its_metals_(and_how_many_O_each_has)": "Ga at 1.82 Å (4 O), Zn at 1.99 Å (5 O), Zn at 2.00 Å (5 O), Zn at 2.02 Å (6 O)", "Bader_charge_e": -1.3, "electron's_potential_energy_over_the_mean_at_O_eV": 0.39, "atoms_within_3.5_Å_of_it_xyz": "O 0.00 0.00 0.00; Ga -0.69 1.33 -1.04; Zn 1.41 0.44 1.34; Zn -1.41 -1.12 0.86; Zn 1.35 -0.68 -1.35; O 0.32 -1.50 2.25; O 0.83 1.45 -2.16; O -2.68 0.23 0.62; O 2.80 0.34 -0.28; O -0.33 -1.45 -2.52; O -0.89 2.84 0.05; O -0.85 -2.86 0.09; O 0.66 2.03 2.15; O 2.04 -2.25 -0.17; Ga 0.78 -2.80 1.03; O -2.32 0.98 -1.99"}, "cell's_gap_eV": {"r²SCAN": 1.63, "HSE06": 2.78, "DD-PBE0": 3.92, "HISS": 3.7, "HSE06, relaxed": 2.83}, "calculated_static_permittivity_in_the_correction": 11.3, "charges": [{"charge": "+1", "starting_structures": "25", "it_is": "a fluoride ion", "its_anions": [{"atom": "F", "its_metals_(and_how_many_O_each_has)": "Ga at 1.88 Å (3 O), Zn at 2.20 Å (4 O), Zn at 2.21 Å (5 O), Zn at 2.24 Å (4 O)", "Bader_charge_e": -0.79}], "from_the_chosen_site_Å": 0.13, "film's_change": {"furthest_move": "Zn by 0.30 Å"}, "atoms_within_3.5_Å_xyz": "F 0.00 0.00 0.00; Ga -0.63 1.38 -1.11; Zn 1.59 0.36 1.47; Zn 1.52 -0.71 -1.44; Zn -1.53 -1.33 0.95; O -2.55 0.20 0.64; O 0.44 -1.44 2.20; O 0.92 1.33 -2.12; O 2.80 0.28 -0.21; O -0.20 -1.45 -2.46; O -0.73 2.77 0.09; O -0.75 -2.88 0.12; O 0.77 1.91 2.20; O 2.09 -2.26 -0.20; Ga 0.89 -2.80 1.05; O -2.24 0.95 -1.97; Ga -1.06 2.57 2.09", "its_own_atoms'_wavenumbers_cm⁻¹": [445, 308, 228], "formation_energy_eV": {"r²SCAN": -0.88, "HSE06": -0.59, "DD-PBE0": -0.12, "HISS": -0.19, "HSE06, relaxed": -0.57}, "of_which_the_images'_correction_in_r²SCAN_eV": 0.14, "to_add_for_a_free_energy_eV": {"against": "1 bar of F₂ and 0.2 bar of O₂", "100 °C": -0.07, "250 °C": -0.1, "400 °C": -0.12}}, {"charge": "−1", "starting_structures": "53, of which 31 shared their charge with a band, or had no bond to hold it", "it_is": "a fluoride ion, with two electrons trapped near it", "its_anions": [{"atom": "F", "its_metals_(and_how_many_O_each_has)": "Ga at 2.00 Å (4 O), Zn at 2.19 Å (3 O), Zn at 2.20 Å (5 O), Zn at 2.37 Å (3 O)", "Bader_charge_e": -0.81}], "trapped_electrons": {"of_the_highest_filled_level": "Ga with 3 O has 19% (and gains 0.66 e), Ga with 3 O has 15% (and gains 0.54 e)", "closest_of_those_metals": "Ga–Ga at 2.59 Å, against 3.19 in the perfect film"}, "from_the_chosen_site_Å": 0.43, "film's_change": {"furthest_move": "O by 2.51 Å", "move_over_0.5_Å": "5 O, 1 Ga and 3 Zn", "bonds_broken": "1 In–O, 3 Ga–O and 4 Zn–O", "bonds_made": "2 In–O, 6 Ga–O and 4 Zn–O"}, "atoms_within_3.5_Å_xyz": "F 0.00 0.00 0.00; Ga -1.05 1.22 -1.19; Zn 1.73 0.87 1.02; Zn 1.16 -0.64 -1.75; Zn -1.82 -1.45 0.48; O -2.45 0.32 -0.03; O 0.54 1.32 -2.30; O 2.63 0.21 -0.59; O 0.62 2.24 1.71; O 1.04 -2.56 -0.85; Ga 0.95 -2.59 1.03; O -0.56 -1.33 -2.71; O -1.03 2.89 -0.32", "its_own_atoms'_wavenumbers_cm⁻¹": [348, 274, 220], "trapped_electrons'_Kohn–Sham_level_from_the_conduction_edge_eV": {"r²SCAN": -1.21, "HSE06": -1.97, "DD-PBE0": -3.0, "HISS": -2.64, "HSE06, relaxed": -1.94}, "formation_energy_eV": {"r²SCAN": 0.27, "HSE06": 0.2, "DD-PBE0": -0.22, "HISS": 0.16, "HSE06, relaxed": 0.18}, "of_which_the_images'_correction_in_r²SCAN_eV": 0.03, "to_add_for_a_free_energy_eV": {"against": "1 bar of F₂ and 0.2 bar of O₂"}}], "between_the_charges'_forms_in_r²SCAN_Å": {"+1 and −1": 0.5}, "levels_from_the_conduction_edge_eV": {"(+1/−1)": {"r²SCAN": 0.57, "HSE06": 0.39, "DD-PBE0": -0.05, "HISS": 0.17, "HSE06, relaxed": 0.37}}, "stablest_of_these_charges_at_the_conduction_edge,_before_any_hop": {"r²SCAN": "+1", "HSE06": "+1", "DD-PBE0": "−1", "HISS": "+1", "HSE06, relaxed": "+1"}, "those_methods_agree_on_it": false, "formation_energy_of_this_site's_bare_vacancy,_before_any_settling_elsewhere,_by_charge_eV": {"+2": {"r²SCAN": 3.65, "HSE06": 4.02, "DD-PBE0": 5.08, "HISS": 5.21, "HSE06, relaxed": 4.07}, "0": {"r²SCAN": 3.8, "HSE06": 3.64, "DD-PBE0": 3.75, "HISS": 4.1, "HSE06, relaxed": 3.63}}, "energy_of_filling_it_from_½F₂,_with_electrons_at_the_conduction_edge_eV": {"from charge 0 to +1": {"r²SCAN": -4.67, "HSE06": -4.23, "DD-PBE0": -3.87, "HISS": -4.3, "HSE06, relaxed": -4.2}, "from charge +2 to +1": {"r²SCAN": -4.53, "HSE06": -4.62, "DD-PBE0": -5.21, "HISS": -5.41, "HSE06, relaxed": -4.64}}, "if_it_parts_into_that_vacancy_and_a_distant_ion": {"added_ions_compared_in_this_cell": 2, "formation_energy_of_the_lowest_at_−1_eV": {"r²SCAN": -3.64, "HSE06": -3.57, "DD-PBE0": -4.08, "HISS": -4.07, "HSE06, relaxed": -3.6}, "its_sum_with_the_neutral_vacancy's_eV": {"r²SCAN": 0.16, "HSE06": 0.07, "DD-PBE0": -0.33, "HISS": 0.03, "HSE06, relaxed": 0.04}, "that_sum_over_the_searched_form_at_−1_eV": {"r²SCAN": -0.11, "HSE06": -0.13, "DD-PBE0": -0.11, "HISS": -0.13, "HSE06, relaxed": -0.14}, "level_(+1/−1)_with_that_sum,_from_the_conduction_edge_eV": {"r²SCAN": 0.52, "HSE06": 0.33, "DD-PBE0": -0.1, "HISS": 0.11, "HSE06, relaxed": 0.3}}, "notes": ["In r²SCAN, HSE06, HISS and relaxed HSE06 it's a shallow donor here, unless the ion can leave its site behind, and this form at −1 is at most metastable."], "note_on_the_runs": "A run of rough relaxations has up to four, with the time of all and the steps of the longest.", "run_times": ["rough r²SCAN relaxations of a search, in our DFT code, 32 runs (168 atoms): 91 to 2,485 s each on 4 vCPUs (AMD EPYC, Intel Xeon).", "relaxations with a learned potential, and not DFT (168 atoms): 6 s on one shared H100.", "r²SCAN relaxation and single point, in our DFT code, 4 runs (168 atoms): 169 to 586 s each on 8 vCPUs (AMD EPYC, Intel Xeon).", "single points in HSE06, DD-PBE0, HISS, with the search for lower states, in our DFT code, 2 runs (168 atoms): 46 to 51 s each on one H100.", "HSE06 relaxation and single point, in our DFT code, 3 runs (168 atoms): 20 to 23 s each on one H100.", "r²SCAN force constants by finite differences, in our DFT code, 3 runs (168 atoms): 270 to 514 s each on 8 vCPUs (Intel Xeon).", "the molecule F₂ in each method, with its modes, in our DFT code (2 atoms): 341 s on 8 vCPUs (Intel Xeon).", "the molecule O₂ in each method, in our DFT code (2 atoms): 68 s on one H200.", "rough r²SCAN relaxations of a search, in our DFT code (168 atoms): 31 s on 8 vCPUs (AMD EPYC).", "single points in HSE06, DD-PBE0, HISS, with the search for lower states, in our DFT code (168 atoms): 41 s on one H200.", "single points in r²SCAN, HSE06, DD-PBE0, HISS, with the search for lower states, in our DFT code (168 atoms): 127 s on one H200.", "single points in HSE06, with the search for lower states, in our DFT code (168 atoms): 43 s on one H200."]}